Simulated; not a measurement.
{"fragment": "C2H4", "formula": "C2H4", "face": "TiN(100)", "about": "Part of a network of reactions for the thermal atomic layer deposition of TiN on itself. The slab was cut from the crystal at rev-vdW-DF2's lattice (a = 4.230 Å), and is 6.4 Å thick, with its lowest 50% of atoms held and N and Ti outermost. In rev-vdW-DF2 it had the lowest surface energy of 6 endings with the film's own formula, of 6 low-index faces that aren't polar, each in its smallest cell. In rev-vdW-DF2's tests of this slab with Cl, CO and an adatom, a finer k-mesh than the energies' moved an energy of adsorption by up to 0.03 eV (1.4%), a wider cell (where the site was the same) by 0.010 eV (0.5%), and more held layers by 0.12 eV (6.2%), where the percentages are of those energies' mean size. Its low work function can bring the program's warning of density in the vacuum, but 7.5 Å more vacuum moved the energies of NH₃, NH₂ and Br by under 0.001 eV (0.1% of their binding). Vibrations are taken on a rigid slab, so by the reduced mass the stretch of a bond to one of its N, other than H's, can be a quarter or more too low.", "method": "Plane-wave PAW DFT. rev-vdW-DF2 made the structures and vibrations, from starts that learned potentials proposed, and r²SCAN+rVV10, optB88-vdW and RPBE are single points on those structures. optB88-vdW is close kin to rev-vdW-DF2, so their agreement shows little, and RPBE has no dispersion, so it binds large fragments too weakly. A star marks what is adsorbed. Each fragment is alone in its cell on a clean face, where a film that grows is crowded and rough. Energies are electronic, with no zero-point energy unless they say so. The slab is Ti48N48, with its lowest 48 atoms held, in a cell of 1.07 nm² by 22.5 Å, with a dipole correction. Its k-mesh is 2×2 shifted for structures and 3×3 for energies, which are extrapolated from a Gaussian smearing of 0.2 eV. Each energy had a search for lower electronic states. rev-vdW-DF2's also tested for a magnet, and the other methods have spin only where it found one. Free molecules and solids were relaxed in rev-vdW-DF2 too, in cells and meshes of their own, and each method has one cutoff for them and the slab. Atoms count as bonded within 1.22 times the sum of their covalent radii plus 0.1 Å, and hollows of different stacking aren't told apart. Wavenumbers are with the slab held still, so by the reduced mass the stretch of a bond to one of its atoms is too low, by up to about half where that atom is much the lighter.", "search": "The learned potential PET-MAD relaxed 40 starts, which were made by docking it at random sites. It then tried 16 changes to the lowest. Another learned potential relaxed 96 more starts. DFT relaxed 3 of the proposed structures.", "known_errors": ["Against 9 binding energies of H, O and small molecules on Ru, Rh and Ir, derived from measurements, the mean absolute error was 0.33 eV (29% of the mean size) in rev-vdW-DF2, 0.49 (43%) in r²SCAN+rVV10, 0.33 (29%) in optB88-vdW and 0.29 (25%) in RPBE. In rev-vdW-DF2, all of them were too strong. RPBE's error is mostly that of NH₃ and two alkanes, which it binds too weakly or not at all. In rev-vdW-DF2, 7 differences between them of over 0.2 eV (0.61 on average) were 25% off, and 100% had the right sign. So rev-vdW-DF2 missed our pass mark (0.2 eV and 25%, with differences under 50% off and 85% right in sign). Trends between faces are barely tested. No measured case had a halogen, a precursor or a large ligand, or was on Mo or a compound.", "A random 75 early fragments were searched again, about three times as hard and from another seed. In rev-vdW-DF2 that found a state over 0.1 eV lower (3% of a mean formation energy) in 6 of them, by at most 0.8 eV. The larger ones among them had had about 50 to 65 starts on PET-MAD, where later ones have 112."], "adsorption_energy_eV": {"reaction": "C2H4(g) → C2H4*", "rev-vdW-DF2": -0.44, "r²SCAN+rVV10": -0.54, "optB88-vdW": -0.5, "RPBE": 0.15, "range": "0.69 eV, 169% of their mean size (0.10 eV without RPBE)", "signs": "differ, but only by RPBE's"}, "formation_energy_eV": {"reaction": "2 CH4(g) → C2H4* + 2 H2(g)", "rev-vdW-DF2": 1.92, "r²SCAN+rVV10": 2.08, "optB88-vdW": 1.81, "RPBE": 2.57, "range": "0.76 eV, 36% of their mean size (0.27 eV without RPBE)", "signs": "agree"}, "desorption": {"about": "Whole, by detailed balance with an ideal gas, assuming that every collision sticks with no barrier, on 15 sites a nm². It may react sooner. The adsorbate's atoms vibrate harmonically on a rigid slab, with imaginary modes and those under 50 cm⁻¹ raised to that, which understates the entropy of what is loosely bound.", "°C": [200, 300, 400], "rev-vdW-DF2_zero_point_change_on_adsorbing_eV": 0.04, "free_energy_of_adsorption_at_10_Pa_eV": {"rev-vdW-DF2": [0.67, 0.89, 1.1], "r²SCAN+rVV10": [0.57, 0.79, 1.0], "optB88-vdW": [0.6, 0.82, 1.03]}, "log10_rate_constant_per_s": {"rev-vdW-DF2": [11.3, 11.9, 12.3], "r²SCAN+rVV10": [10.3, 11.1, 11.6], "optB88-vdW": [10.6, 11.4, 11.8], "range": [1.0, 0.8, 0.7]}, "unbound_at_this_structure_or_too_weakly_bound_for_a_rate_in": ["RPBE"]}, "in_rev-vdW-DF2": {"bonded": "no bond to the slab", "bonds_to_the_slab_Å": "none, and the nearest contact is 2.73 Å", "own_bonds_Å": {"C1–H2": 1.09, "C1–H3": 1.09, "C1–C4": 1.35, "C4–H5": 1.09, "C4–H6": 1.09}, "bader_charge_e": -0.07, "bader_charges_e": {"C1": -0.09, "H2": 0.03, "H3": 0.03, "C4": -0.09, "H5": 0.02, "H6": 0.03}, "work_function_eV": {"clean": 3.17, "with_it": 3.05}, "largest_move_of_a_slab_atom_Å": 0.09, "wavenumbers_cm-1": "49 74 95 142 242 362 791 899 911 982 1190 1305 1407 1577 3039 3047 3116 3140", "poses_and_their_eV_above_it_on_the_structures_mesh": [["no bond to the slab", 0.0], ["C to 1 Ti (×2)", 0.52]], "structure_Å": "C1 0.00 0.00 2.59; H2 -0.93 -0.57 2.63; H3 0.92 -0.58 2.63; C4 0.00 1.35 2.59; H5 0.94 1.91 2.63; H6 -0.92 1.92 2.63"}, "run_times": ["a search for a fragment's poses with the learned potential PET-MAD (102 atoms): 174 s on 16 vCPUs (AMD EPYC).", "relaxations with a learned potential, and not DFT (102 atoms): 11 s on one shared H100.", "rev-vdW-DF2 relaxation of a slab, 4 runs (96 to 102 atoms): 72 to 176 s each on 16 vCPUs (AMD EPYC, Intel Xeon).", "rev-vdW-DF2 single point on a slab, with a search for lower electronic states, 3 runs (96 to 102 atoms): 50 to 659 s each on 16 vCPUs (AMD EPYC, Intel Xeon).", "r²SCAN+rVV10 single point on a slab, with a search for lower electronic states, 2 runs (96 to 102 atoms): 131 to 244 s each on 16 vCPUs (AMD EPYC).", "optB88-vdW single point on a slab, with a search for lower electronic states, 2 runs (96 to 102 atoms): 105 to 122 s each on 16 vCPUs (Intel Xeon).", "RPBE single point on a slab, with a search for lower electronic states, 2 runs (96 to 102 atoms): 47 to 49 s each on 16 vCPUs (AMD EPYC, Intel Xeon).", "rev-vdW-DF2 force constants of an adsorbate by finite differences in the DFT code (102 atoms): 549 s on 16 vCPUs (Intel Xeon)."]}